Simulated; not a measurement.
{"formula": "Y2Cu4ZnGe3", "space_group": "P-4m2", "property": "orbital make-up of the electronic states", "method": {"name": "r²SCAN, with Löwdin's projections of the states", "program": "our DFT code", "known_error": "In our tests on 61 crystals, our DFT code and VASP agreed within 0.05 eV on a centre and 1 point on a share nine times in ten, but another choice of orbitals often changes a share by 10 to 60% of itself, and typically moves a centre by 0.1 eV, or by 0.3 for an early metal's d and 0.7 for a metal's p."}, "notes": ["Our DFT code projects the states on free atoms' orbitals, made orthogonal by Löwdin's method, and our own script averages over energy, so counts and shares are approximate.", "A shell's centre is the mean energy of the middle 80% of its filled states, over all its element's atoms, and its marks are the means around their 10% and 90% points. Its count includes its share of the bonds, so a formally empty shell has one too.", "In our tests against measurement (in arXiv:1505.05245 and arXiv:2007.11150), r²SCAN put the d states of Zn and Cd 1.6 to 3.2 eV too high.", "Energies are from the Fermi level, and states are counted down to −12 eV, or −17 for Y 4d, Zn 3d, Ge 4s and Ge 4p. A shell may have gaps between its marks, so its centre is a mean and needn't be a level. Weight in a distant band can pull a mark far out, and the centre too.", "Densities of states are of both spins, and are converged to about 5%, except beside narrow peaks and in dips. Those at the Fermi level are averaged over about 0.1 eV, so beside a steep edge they take in its tail.", "The rest of the states lies in shells that aren't named, such as most elements' outer s, or in no orbital, as between the atoms. Most metals' empty p shells aren't projected on, so their neighbours' counts and shares take in part of that weight.", "The d shell of Y is wide enough to take in part of the neighbours' states, so its weight in the filled states and at the Fermi level can be too high."], "values": {"filled_shells": {"Y 4d": {"electrons_per_atom": 2.2, "centre_eV": -2.52, "lower_mark_eV": -7.7, "upper_mark_eV": -0.4}, "Cu 3d": {"electrons_per_atom": 9.7, "centre_eV": -3.55, "lower_mark_eV": -4.5, "upper_mark_eV": -2.5}, "Zn 3d": {"electrons_per_atom": 10.0, "centre_eV": -7.51, "lower_mark_eV": -7.6, "upper_mark_eV": -7.1}, "Ge 4s": {"electrons_per_atom": 1.5, "centre_eV": -9.15, "lower_mark_eV": -10.6, "upper_mark_eV": -3.6}, "Ge 4p": {"electrons_per_atom": 3.5, "centre_eV": -3.24, "lower_mark_eV": -5.9, "upper_mark_eV": -0.8}}, "states_at_the_fermi_level_per_eV_per_atom": 0.3, "mean_states_per_eV_per_atom_in_ranges_from_the_fermi_level": {"−1.5 to 0 eV": 0.46, "−0.3 to 0 eV": 0.33, "0 to 0.3 eV": 0.28, "0 to 1.5 eV": 0.25}, "shares_at_the_fermi_level_percent": {"Y 4d": 37, "Ge 4p": 30, "Cu 3d": 14, "Ge 4s": 2, "the rest": 16}, "states_at_the_fermi_level_per_eV_per_atom_of_its_element": {"Y 4d": 0.56, "Cu 3d": 0.11, "Zn 3d": 0.009, "Ge 4s": 0.02, "Ge 4p": 0.31}}, "structure": {"cell": {"a": 4.028, "c": 10.188}, "sites": [["Y", "2g", 0, 0.5, 0.245], ["Cu", "1a", 0, 0, 0], ["Cu", "1b", 0.5, 0.5, 0], ["Cu", "2g", 0, 0.5, 0.6353], ["Zn", "1c", 0.5, 0.5, 0.5], ["Ge", "1d", 0, 0, 0.5], ["Ge", "2g", 0, 0.5, 0.8651]], "relaxed_in": "r²SCAN", "starting_structure": "a calculated one from the Alexandria database"}, "ground_state": {"method": "r²SCAN", "program": "our DFT code", "energy_above_hull_meV_per_atom": 18, "magnetic_order": "none"}, "notes_on_the_results": {"notes": ["Within 1.5 eV of the Fermi level the density of states, per eV and atom and averaged over about 0.1 eV, is highest (0.55) at −1.35 eV. Within 1.5 eV of the Fermi level it is lowest (0.19) at the upper end of that range."]}, "run_times": {"this_property": ["Our DFT code, r²SCAN single point with density of states (10 atoms, 324 k-points, 1,792-point k-mesh for the density of states): 35 s on 16 vCPUs (AMD EPYC)."]}}